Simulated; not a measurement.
{"formula": "Hg2Zn2OF6", "space_group": "Fd-3m", "property": "electric field gradients and quadrupole couplings", "method": {"name": "r²SCAN", "program": "dft", "known_error": "These runs use's own PAW data, which differ from the ground state's."}, "notes": ["The gradients are for atoms at rest. Vzz is the tensor's principal value of largest size. A coupling is the size of eQVzz/h, for the isotope's tabulated quadrupole moment Q (Stone, IAEA, INDC(NDS)-0833, 2021).", "Spin–orbit coupling is left out, which can move the gradients at and beside Hg. In our tests it moved some heavy elements' by next to nothing, and Bi's in Bi₂Se₃ by over half.", "We haven't compared a gradient at Hg with measurement, so the known error doesn't cover it.", "The remaining notes are on the crystal's structure and ground state.", "The gap of a halide in r²SCAN is typically 25 to 35% too narrow, by our tests.", "With spin–orbit coupling a gap in r²SCAN is usually too narrow, so it needn't be nearer the real one than the gap without."], "caution": "Some of these results are doubtful; see the notes after them.", "values": {"sites": {"Hg": {"Vzz_1e21_V_per_m2": -27.5, "asymmetry": 0.0, "Vzz_axis": "along ⟨111⟩ (towards a neighbouring O)", "isotope": "201Hg", "quadrupole_coupling_size_MHz": 258, "highest_NQR_line_MHz": 129}, "Zn": {"Vzz_1e21_V_per_m2": 2.35, "asymmetry": 0.0, "isotope": "67Zn", "quadrupole_coupling_size_MHz": 6.94, "highest_NQR_line_MHz": 2.08}, "O": {"Vzz_1e21_V_per_m2": 0.0}, "F": {"Vzz_1e21_V_per_m2": 4.19, "asymmetry": 0.83}}}, "structure": {"origin_choice": 2, "cell": {"a": 10.426}, "sites": [["Hg", "16c", 0, 0, 0], ["Zn", "16d", 0.5, 0.5, 0.5], ["O", "8a", 0.125, 0.125, 0.125], ["F", "48f", 0.4246, 0.125, 0.125]], "relaxed_in": "r²SCAN", "starting_structure": "a measured one from the Crystallography Open Database"}, "ground_state": {"method": "r²SCAN", "program": "dft", "energy_above_hull_meV_per_atom": 0, "magnetic_order": "none"}, "notes_on_the_results": {"notes": ["Among the atoms of Hg, Vzz lies along 4 different directions.", "Where the asymmetry is near 1, Vzz's sign and axis say little."]}, "run_times": {"this_property": ["r²SCAN single point with electric field gradients (22 atoms, 5×5×5 k-mesh): 25 s on 4 vCPUs (Intel Xeon)."]}}